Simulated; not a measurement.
{"formula": "Ba6InSn2", "space_group": "Immm", "property": "magnetic ground state among collinear orders", "method": {"name": "r²SCAN", "program": "dft", "known_error": "On metals with no moment on V to Ni or in an f shell in our tests, it told rightly whether a magnet has a net moment or is an antiferromagnet in 4 of 7, gave moments to 7 of 18 that have no magnetic order, and made weak magnets' moments several times too large. Its competing phases and elements may have used any of our builds. Put on one zero, their energies agreed within 0.13 meV per atom in nine of ten, but about one magnetic run in fifty ended in another state."}, "notes": ["The moments are spins alone, and a site's is that within a sphere whose radius is about 0.4 of its atom's shortest bond.", "A label such as Ba1 counts that element's sites, in the structure's order.", "The values with spin–orbit coupling rest on a further run, with no atom moved and the spins started along c. All the others leave it out."], "caution": "Some of these results are doubtful; see the notes after them.", "structure": {"cell": {"a": 11.58, "b": 11.662, "c": 12.479}, "sites": [["Ba", "8l", 0, 0.1937, 0.2504], ["Ba", "8m", 0.3088, 0, 0.3347], ["Ba", "8n", 0.2753, 0.1746, 0], ["In", "2a", 0, 0, 0], ["In", "2c", 0.5, 0.5, 0], ["Sn", "4g", 0, 0.3369, 0], ["Sn", "4j", 0.5, 0, 0.1187]], "relaxed_in": "r²SCAN", "starting_structure": "a calculated one from the Alexandria database"}, "values": {"magnetic_order": "ferromagnetic", "kind_of_order_is_decided_in_this_method": true, "net_moment_μB_per_formula_unit": 2.27, "magnetisation_T": 0.063, "site_moments_μB": {"Ba1": 0.11, "Ba2": 0.07, "Ba3": 0.07, "In1": 0.06, "In2": 0.28, "Sn1": 0.05}, "spin_polarisation_at_fermi_level_percent": -11, "with_spin_orbit": {"sizes_of_spin_moments_μB": {"In": {"from": 0.06, "to": 0.26}}, "net_spin_moment_μB_per_formula_unit": 2.26}, "without_it_on_the_same_k_points": {"sizes_of_spin_moments_μB": {"In": {"from": 0.07, "to": 0.27}}, "net_spin_moment_μB_per_formula_unit": 2.29}, "list_of_orders": [{"order": "parallel spins", "energy_meV_per_magnetic_atom": 0}, {"order": "the ground state's order", "energy_meV_per_magnetic_atom": 81}, {"order": "spins opposed in half of the In1–In2 pairs at 8.22 Å", "energy_meV_per_magnetic_atom": 179}, {"order": "no moments", "energy_meV_per_magnetic_atom": 482}]}, "ground_state": {"method": "r²SCAN", "program": "dft", "energy_above_hull_meV_per_atom": 94}, "notes_on_the_results": {"notes": ["By their coarse meshes of k-points, the list's energies can be several meV off.", "The polarisation is averaged over about 0.1 eV, and is negative since it favours the minority spin.", "DFT often gives a metal weak moments that the real one lacks, so this one's may not be real.", "This is the lowest state found from five collinear starts. The list's distances and energies, per magnetic atom, are from rougher runs with fewer k-points, on the structure relaxed from parallel spins. With the two compared states relaxed and with the full k-points, the best other state of short period lies 153 meV per magnetic atom higher. Most of the moment lies outside the spheres of the atoms that count as magnetic, so these energies aren't couplings between those atoms' spins. An order that turns over less often, as with two layers up and two down, or unevenly, as with one spin in four, lies closer to parallel spins, at +81 meV per magnetic atom in the rougher runs, but isn't counted as the best other state. The list leaves out further states, from +397 up. The atoms that count as magnetic here are half of the In."]}}